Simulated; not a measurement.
{"formula": "Ag3OsBr6Cl2", "space_group": "C2/m", "property": "band gap", "method": {"name": "HSE06, without phonons or spin–orbit coupling", "program": "dft", "known_error": "In our one test on a magnet of a 4d or 5d metal HSE06's gap was about 2 eV wider than the measured one, and in 44 magnetic insulators of 3d metals it missed by 0.7 eV on average."}, "notes": ["Whether the gap is direct is judged in the zone of the magnetic cell, which is twice as large as the crystal's primitive cell and folds its bands.", "HSE06 with spin–orbit coupling isn't set up here for magnets.", "Spin–orbit coupling, which is left out, may change this gap.", "The remaining notes are on the crystal's structure and ground state.", "Without a U, r²SCAN+rVV10 can turn an insulating oxide or halide with moments into a metal.", "The magnetic orders were compared without spin–orbit coupling, which is strong on Os, and can change which is lowest.", "r²SCAN+rVV10 can give a metal moments that are too large, or that the real one lacks, and can choose the wrong order."], "values": {"band_gap_eV": 0.36, "gap_type": "direct", "least_direct_gap_eV": 0.36, "band_gap_with_spin_orbit_eV": null}, "structure": {"cell": {"a": 14.309, "b": 7.347, "c": 6.186, "beta": 103.92}, "sites": [["Ag", "2a", 0, 0, 0], ["Ag", "4f", 0.25, 0.25, 0.5], ["Os", "2d", 0, 0.5, 0.5], ["Br", "4i", 0.3879, 0, 0.7482], ["Br", "8j", 0.0958, 0.2599, 0.734], ["Cl", "4i", 0.1662, 0, 0.2444]], "relaxed_in": "r²SCAN+rVV10", "starting_structure": "a calculated one from the Alexandria database"}, "ground_state": {"method": "r²SCAN+rVV10", "program": "dft", "energy_above_hull_meV_per_atom": 32, "band_gap_eV": 0.0, "band_gap_with_spin_orbit_eV": 0.0, "magnetic_order": "antiferromagnetic"}, "notes_on_the_results": {"notes": ["The remaining notes are on the crystal's structure and ground state.", "Spin–orbit coupling takes the ground state's density of states at the Fermi level from 0.13 to 0.29 per eV per atom."]}, "run_times": {"this_property": ["HSE06 single point with band energies, 3 runs (24 atoms, 18 k-points, spin-polarised): from 52 s (bands at 7 k-points) to 3.6 min (bands at 8 k-points) on 32 vCPUs, summing to 6.8 min.", "PBEsol+U single point, 6 runs (24 atoms, 6 k-points, spin-polarised): 24 to 49 s each on 4 vCPUs (Intel Xeon), summing to 4.0 min.", "PBEsol+U search for the lowest filling of the orbitals (24 atoms, 6 k-points, spin-polarised, light settings): 10 min on 4 vCPUs (Intel Xeon).", "Together these used 4.6 vCPU-hours."]}}